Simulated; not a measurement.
{"property": "core-level binding energies and their shifts (XPS)", "surface": "bare AlN(10-10)", "species": "pyridine (pyridine), adsorbed whole. Its N is bonded to 1 Al of the surface.", "structure_from": "r²SCAN+rVV10 in our DFT code relaxed it, after a search with a learned potential. It's the lowest structure found in which the adsorbate stays whole, and its reactions, which may lead lower, weren't searched for. In that functional it lies at -1.96 eV from the clean slab and the free adsorbate.", "series": ["Core levels after adsorption of pyridine on the bare nonpolar faces of hexagonal semiconductors, changing the compound", "Core levels after adsorption of pyridine on AlN(10-10), changing how the surface is ended"], "slab": "The slab was cut from the bulk crystal, with 4 bilayers and a bare, relaxed back. The lowest 2 are held. Here its cell has 48 Al, 49 N, 5 C and 5 H in all, on 0.93 nm², which makes 1.08 of the added species per nm².", "definition": "A binding energy is the energy that takes one electron out of that atom's core shell, with the other electrons relaxed and the nuclei held, as in the main line of an X-ray photoelectron spectrum (XPS). It counts from the clean face's vacuum level, with the substrate's own lines held where they are on the clean face, as spectra are aligned in practice. A measured spectrum counts from the sample's Fermi level, and so lies several eV lower, so it's the distances between the lines here, the substrate's included, that compare with one. A shift is this line less the other, so that a positive one is a higher binding energy. Its initial-state part is the change in the depth of the shell's Kohn–Sham level without a hole, and its final-state part is the rest, which is negative where the hole is better screened. Satellites, multiplets and vibrations are left out.", "method": "Plane-wave PAW DFT in VASP 6.6.1, in r²SCAN, HSE06 and PBEsol, all on that one structure, with a cutoff of 450 eV, real-space projectors, Gaussian smearing of 0.05 eV, the Γ point, and the Coulomb kernel cut off across the vacuum. The PAW files are Al_GW, N_GW, C and H. Each energy is the difference of two self-consistent total energies, with and without the hole (ΔSCF). The hole is spherical and has no spin, and the rest of the core is frozen. The runs have no spin. The electron leaves the slab. Our own classical correction turns the thin slab, with a hole in every cell, into a thick solid with one hole. It treats the hole as a charge in a layered dielectric (after Komsa and Pasquarello, Phys. Rev. Lett. 110, 095505, 2013), whose permittivity is the slab's own answer to a field in r²SCAN. With a hole the bands' fillings are held, with few or no empty bands, so VASP's warnings of too few bands and of their order are expected. The energy is minimised until a step gains under 3 meV, or for at most 16 steps (twice, if those still gain over 30), in PBEsol from the ground state's orbitals, and then in each other functional from the last one's. That aims at the state which grows out of the ground state, though where the hole pulls an empty level down, electrons can drift into it. Charges are Bader's, from critic2, and count the hole's own. They're only a rough guide to a shift, since a hole makes its atom's basin swell, and the border between two atoms of one element moves easily. So a species' gain of Bader electrons overstates what the hole draws from the slab, most of all where its atom is bonded to the surface. A bond here is a distance within about 0.4 Å of the sum of two covalent radii.", "scale": "The calculation gives only differences, so each functional is made to match one measured line of each element, which no shift depends on: N 1s at 405.52 eV in NH3 gas (as given by Jana and Herbert, 2023); C 1s at 290.84 eV in CH4 gas (as given by Wang and Chong, 2025); Al 2p3/2 at 72.7 eV from the Fermi level in aluminium (as given by Preobrajenski et al., 2021), with HSE06 made to match r²SCAN on AlCl3 gas instead. ", "known_errors": "Our lab check was on OH, water and small molecules on oxides, half of them on TiO₂. r²SCAN missed 14 measured shifts between two lines of one element in one sample by 0.30 eV on average, or 11% of their mean size (HSE06 by 0.31 eV and PBEsol by 0.29 eV), and by 1.1 at most, and had the right sign in 14 of the 14 of 0.2 eV or more. It missed 4 distances between lines of unlike elements by 0.34 eV on average, or 0.16% (HSE06 by 0.26 eV and PBEsol by 0.53 eV), and by 0.5 at most. That met our own marks. It had no case like this one, with such a species on this sort of substrate, so these values' errors may be larger. The scale of Al is set in a metallic crystal, and carries over to other materials less well. On such scales r²SCAN's binding energies of gases were off from measurements by -0.1 to +0.1 eV for Sn, -1.2 to -0.3 eV for Ti, -1.1 to -0.3 eV for Cr, +0.3 to +0.4 eV for Fe and +0.2 to +0.9 eV for Co (at most 0.3%), and no other element was tested. A distance between such a line and another element's has that error too, and shifts between like compounds should be surer. On the molecules by which we chose the PAW files, r²SCAN's shifts differed on average from those of all-electron PySCF, whose whole core relaxes, by 0.04 eV for N (1%; 8 molecules; 0.02 eV in the final-state part alone), 0.05 eV for C (1%; 10 molecules; 0.03 eV in the final-state part alone) and 0.15 eV for Al (6%; 6 molecules; 0.09 eV in the final-state part alone). In tests on a few insulators and semiconductors, a line moved by 0.03 eV on average and 0.16 at most with the holes twice as far apart, at the same coverage (21 holes, in PBEsol); by 0.03 eV on average and 0.10 at most with a thicker slab (9 holes, in PBEsol); by 0.01 eV on average and 0.08 at most with a finer k-mesh (15 holes, in PBEsol); by 0.03 eV on average and 0.13 at most with a cutoff of 600 eV and exact projectors (9 holes, in r²SCAN). Between our thin slabs of one compound, the distance of the substrate's own lines from each other varies by up to about 0.4 eV (0.7 in SrTiO₃). No shift of a surface species from a free molecule was checked against measurements, and such a one also has the error of the face's vacuum level. The lines are for this coverage, and include the field of the species in the other cells. In three PBEsol tests outside metals, a quarter of the coverage moved a line by 0.14 to 0.37 eV, or 14 to 27% of the species' change to the vacuum level. A line also depends on its structure: bonds 0.02 Å shorter moved one molecule's Hf 4f by 0.22 eV.", "substrate": {"about": "Its own lines are of a hole on one atom near the clean slab's middle, which is only 4 Å under its outermost atoms, moved by their initial-state shifts to the mean of that element's atoms there.", "binding_energy_eV": {"Al 2p3/2": {"r²SCAN": 77.53, "HSE06": 77.4, "PBEsol": 77.48}, "N 1s": {"r²SCAN": 401.11, "HSE06": 401.12, "PBEsol": 401.35}}, "electronic_permittivity_in_the_slab's_middle_in_r²SCAN": 4.4, "change_of_the_vacuum_level_from_the_clean_face's_in_r²SCAN_eV": -1.59}, "lines": [{"line": "N 1s", "atom": "N1", "which_is": "N in pyridine, bonded to 2 C, and to Al of the surface", "atoms_like_it_with_itself": 1, "bond_lengths_ang": {"C": [1.35, 1.35], "surface Al": [2.02]}, "height_over_the_clean_face's_outermost_heavy_atom_ang": 2.0, "rerun": "So r²SCAN and HSE06 were run again from r²SCAN's own ground state, which stops sooner, with less of that transfer, and those are the values here. Where a transfer is real, the first value may be the better one. PBEsol's correction for the images takes the new dipole too. At first r²SCAN gave 404.95 eV.", "doubt": "Its energy was slow to settle, probably as electrons drifted into a level that the hole pulls down. So every functional's value may include some or all of that transfer, and a measured line may be split, or lie higher. ", "binding_energy_eV": {"r²SCAN": 405.43, "PBEsol": 405.45}, "shifts": [{"from": "the substrate's own line", "eV": {"r²SCAN": 4.32, "HSE06": 4.37, "PBEsol": 4.1}, "initial-state_part_in_r²SCAN_eV": 3.8, "final-state_part_in_r²SCAN_eV": 0.52}, {"from": "free pyridine's N bonded to 2 C", "eV": {"r²SCAN": 0.85, "PBEsol": 0.77}, "initial-state_part_in_r²SCAN_eV": 2.49, "final-state_part_in_r²SCAN_eV": -1.64}], "in_r²SCAN": {"bader_charge_without_and_with_the_hole_e": [-1.49, -1.3], "species'_gain_of_bader_electrons_with_the_hole": 0.31, "correction_for_the_hole's_images_already_included_eV": 3.83}}, {"line": "C 1s", "atom": "C2", "which_is": "C in pyridine, bonded to H, N and C", "atoms_like_it_with_itself": 2, "bond_lengths_ang": {"H": [1.09], "N": [1.35], "C": [1.38]}, "height_over_the_clean_face's_outermost_heavy_atom_ang": 2.6, "rerun": "So r²SCAN and HSE06 were run again from r²SCAN's own ground state, which stops sooner, with less of that transfer, and those are the values here. Where a transfer is real, the first value may be the better one. PBEsol's correction for the images takes the new dipole too. At first r²SCAN gave 290.64 eV.", "doubt": "Its energy was slow to settle, probably as electrons drifted into a level that the hole pulls down. So every functional's value may include some or all of that transfer, and a measured line may be split, or lie higher. ", "binding_energy_eV": {"r²SCAN": 291.3, "HSE06": 291.36, "PBEsol": 291.27}, "shifts": [{"from": "free pyridine's C bonded to H, N and C", "eV": {"r²SCAN": -0.03, "HSE06": -0.04, "PBEsol": -0.13}, "initial-state_part_in_r²SCAN_eV": 1.44, "final-state_part_in_r²SCAN_eV": -1.47}], "in_r²SCAN": {"bader_charge_without_and_with_the_hole_e": [0.45, -0.72], "species'_gain_of_bader_electrons_with_the_hole": 0.24, "range_of_the_like_atoms'_initial-state_shifts_from_this_one_eV": [0.0, 0.11], "correction_for_the_hole's_images_already_included_eV": 3.94}}, {"line": "C 1s", "atom": "C3", "which_is": "C in pyridine, bonded to H and 2 C", "atoms_like_it_with_itself": 2, "bond_lengths_ang": {"H": [1.08], "C": [1.38, 1.39]}, "height_over_the_clean_face's_outermost_heavy_atom_ang": 4.0, "rerun": "So r²SCAN and HSE06 were run again from r²SCAN's own ground state, which stops sooner, with less of that transfer, and those are the values here. Where a transfer is real, the first value may be the better one. PBEsol's correction for the images takes the new dipole too. At first r²SCAN gave 290.44 eV.", "doubt": "Its energy was slow to settle, probably as electrons drifted into a level that the hole pulls down. So every functional's value may include some or all of that transfer, and a measured line may be split, or lie higher. ", "binding_energy_eV": {"r²SCAN": 290.93, "HSE06": 290.98, "PBEsol": 290.93}, "shifts": [{"from": "free pyridine's C bonded to H and 2 C (the mean of 2 such atoms, at 290.70 eV in r²SCAN)", "eV": {"r²SCAN": 0.22, "HSE06": 0.24, "PBEsol": 0.12}, "initial-state_part_in_r²SCAN_eV": 1.5, "final-state_part_in_r²SCAN_eV": -1.28}], "in_r²SCAN": {"bader_charge_without_and_with_the_hole_e": [0.01, -1.24], "species'_gain_of_bader_electrons_with_the_hole": 0.26, "correction_for_the_hole's_images_already_included_eV": 4.02}}, {"line": "C 1s", "atom": "C4", "which_is": "C in pyridine, bonded to H and 2 C", "atoms_like_it_with_itself": 1, "bond_lengths_ang": {"H": [1.08], "C": [1.39, 1.39]}, "height_over_the_clean_face's_outermost_heavy_atom_ang": 4.8, "rerun": "So r²SCAN and HSE06 were run again from r²SCAN's own ground state, which stops sooner, with less of that transfer, and those are the values here. Where a transfer is real, the first value may be the better one. PBEsol's correction for the images takes the new dipole too. At first r²SCAN gave 290.40 eV.", "doubt": "Its energy was slow to settle, probably as electrons drifted into a level that the hole pulls down. So every functional's value may include some or all of that transfer, and a measured line may be split, or lie higher. ", "binding_energy_eV": {"r²SCAN": 291.16, "HSE06": 291.11}, "shifts": [{"from": "free pyridine's C bonded to H and 2 C (the one at 291.01 eV in r²SCAN, 1.39 and 1.39 Å from its heavy neighbours)", "eV": {"r²SCAN": 0.15, "HSE06": 0.05, "PBEsol": 0.01}, "initial-state_part_in_r²SCAN_eV": 1.64, "final-state_part_in_r²SCAN_eV": -1.49}], "in_r²SCAN": {"bader_charge_without_and_with_the_hole_e": [-0.14, -1.21], "species'_gain_of_bader_electrons_with_the_hole": 0.4, "correction_for_the_hole's_images_already_included_eV": 3.96}}, {"line": "Al 2p3/2", "atom": "Al5", "which_is": "surface Al bonded to 3 N, and to N of the species", "atoms_like_it_with_itself": 1, "bond_lengths_ang": {"N": [1.8, 1.88, 1.88], "species N": [2.02]}, "height_over_the_clean_face's_outermost_heavy_atom_ang": 0.0, "binding_energy_eV": {"r²SCAN": 77.95, "HSE06": 77.86, "PBEsol": 77.87}, "shifts": [{"from": "the substrate's own line", "eV": {"r²SCAN": 0.42, "HSE06": 0.46, "PBEsol": 0.39}, "initial-state_part_in_r²SCAN_eV": 0.3, "final-state_part_in_r²SCAN_eV": 0.12}], "in_r²SCAN": {"bader_charge_without_and_with_the_hole_e": [2.4, 2.69], "correction_for_the_hole's_images_already_included_eV": 3.52}}], "agreement_of_the_functionals": {"shifts_whose_sign_they_agree_on": 4, "shifts_whose_sign_they_disagree_on": 0, "other_shifts_within_0.1_eV_of_zero_in_one_or_more": 2, "their_mean_span": "0.13 eV, or 13% of the shifts' mean size"}, "clean_face's_top_atoms'_binding_energies_in_r²SCAN_eV": ["N bonded to 3 Al, 0.0 Å deep: 400.17", "Al bonded to 3 N, 0.2 Å deep: 78.31", "Al bonded to 4 N, 0.8 Å deep: 77.14", "N bonded to 4 Al, 0.8 Å deep: 401.69"], "structure": {"about": "In Å, with z along the outward normal. The atoms with lines are numbered, and the rest of the species and the slab's nearest atoms follow.", "cell_ang": [[10.556, 0.0, 0.0], [-4.685, 8.773, 0.0], [0.0, 0.0, 25.0]], "atoms": ["N1 0.00 0.00 0.00", "C2 0.56 -1.08 0.58", "C3 0.63 -1.20 1.96", "C4 0.10 -0.20 2.76", "Al5 -0.17 0.33 -1.98", "C -0.51 0.98 0.78", "C -0.48 0.91 2.16", "H 0.15 -0.28 3.84", "H 1.09 -2.09 2.38", "H 0.96 -1.82 -0.12", "H -0.95 1.80 0.21", "H -0.90 1.71 2.74", "N -1.02 1.92 -2.01", "N -1.18 -1.02 -2.81", "N 1.52 0.42 -2.81", "N 1.36 -2.53 -2.00", "Al -2.64 1.67 -2.78", "Al 0.09 3.13 -2.78", "Al -0.31 -2.71 -2.76", "Al -1.47 -0.48 -4.64", "Al 1.23 0.96 -4.64", "Al 2.43 -1.25 -2.76", "Al 2.55 1.80 -2.20", "Al -2.91 -1.11 -2.20", "Al 2.18 -4.07 -2.24", "N -2.38 1.17 -4.64", "N 0.36 2.64 -4.64", "N -3.74 0.43 -1.98", "N 1.73 3.35 -1.98"]}, "run_times": ["the ground state of a slab in VASP, in PBEsol and then r²SCAN and then HSE06, with its answer to a field (107 atoms): 760 s on 16 vCPUs (AMD EPYC).", "a core hole of a slab in VASP, in PBEsol and then r²SCAN and then HSE06, 5 runs (107 atoms): 386 to 664 s each on 16 vCPUs (AMD EPYC, Intel Xeon).", "a core hole of a slab in VASP, in r²SCAN and then HSE06, 4 runs (107 atoms): 657 to 865 s each on 16 vCPUs (AMD EPYC, Intel Xeon)."]}